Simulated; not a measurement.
{"formula": "CaB3O3(OH)5·4H2O", "space_group": "P2_1/c", "property": "the elastic constants, and the bulk, shear and Young's moduli", "method": {"name": "small strains, starting from the crystal as relaxed in SCAN", "program": "VASP 6.6.1", "run_in": "SCAN", "as_run": ["VASP strained the relaxed crystal, in SCAN."], "in_general": "The cell is strained slightly along each independent direction, its atoms are relaxed, and the elastic constants are read from the stresses, in the ground state's own method and magnetic order. The moduli are Hill's means for a dense polycrystal at 0 K. They say how a perfect crystal gives at first, and nothing of when it yields or breaks. Our DFT code, VASP or ABINIT gives the forces and stresses, and our own scripts fit the constants to them. Outside our DFT code they also relax the atoms, and they correct VASP's stress for its cutoff.", "caveats": ["The moduli of chains, molecules or separate atoms can depend strongly on how dispersion forces are treated. In our tests on seven such crystals, rVV10 multiplied r²SCAN's bulk modulus by 1.0 to 2.1, most in a noble gas and least in those with hydrogen bonds."]}, "notes": ["VASP strained the relaxed crystal, in SCAN.", "The moduli of chains, molecules or separate atoms can depend strongly on how dispersion forces are treated. In our tests on seven such crystals, rVV10 multiplied r²SCAN's bulk modulus by 1.0 to 2.1, most in a noble gas and least in those with hydrogen bonds."], "caution": "Some of these results are doubtful; see the notes after them.", "structure": {"cell": {"a": 8.307, "b": 11.285, "c": 10.883, "beta": 112.91}, "sites": [["Ca", "4e", 0.1404, 0.1424, 0.018], ["H", "4e", 0.0376, 0.6997, 0.7975], ["H", "4e", 0.2005, 0.7198, 0.0262], ["H", "4e", 0.1964, 0.049, 0.4198], ["H", "4e", 0.1675, 0.098, 0.5917], ["H", "4e", 0.2837, 0.1033, 0.2874], ["H", "4e", 0.3328, 0.597, 0.649], ["H", "4e", 0.349, 0.5888, 0.8468], ["H", "4e", 0.3485, 0.1422, 0.5936], ["H", "4e", 0.3856, 0.079, 0.8994], ["H", "4e", 0.3727, 0.7227, 0.8317], ["H", "4e", 0.3402, 0.2368, 0.3059], ["H", "4e", 0.45, 0.637, 0.1978], ["H", "4e", 0.5015, 0.6528, 0.4839], ["B", "4e", 0.0142, 0.5249, 0.7503], ["B", "4e", 0.187, 0.6107, 0.444], ["B", "4e", 0.2396, 0.5828, 0.2323], ["O", "4e", 0.0008, 0.651, 0.7175], ["O", "4e", 0.0347, 0.5367, 0.3771], ["O", "4e", 0.103, -0.0074, 0.6816], ["O", "4e", 0.1176, 0.7253, 0.4643], ["O", "4e", 0.194, 0.4951, 0.8412], ["O", "4e", 0.2208, 0.1495, 0.5448], ["O", "4e", 0.2923, 0.6276, 0.3593], ["O", "4e", 0.3275, 0.6105, 0.1525], ["O", "4e", 0.2967, 0.5507, 0.5671], ["O", "4e", 0.3345, 0.1681, 0.2497], ["O", "4e", 0.3838, 0.1542, 0.9414], ["O", "4e", 0.425, 0.6468, 0.8262]], "relaxed_in": "SCAN", "starting_structure": "one from the Crystallography Open Database (Clark, Acta Crystallographica, 1959, doi:10.1107/S0365110X59000457), to which we added H by geometry"}, "values": {"bulk_modulus_in_GPa": 33, "shear_modulus_in_GPa": 15, "Young's_modulus_in_GPa": 39}, "notes_on_the_results": {"notes": ["Elastic constants in GPa (atoms relaxed under strains of about 1%, x along a and y in the plane of a and b): C₁₁ = 59.6, C₁₂ = 24.8, C₁₃ = 17.4, C₂₂ = 46.8, C₂₃ = 28.9, C₃₃ = 51.6, C₄₄ = 26.5, C₅₅ = 9.8, C₆₆ = 15.6, C₁₅ = 4.0, C₂₅ = −0.7, C₃₅ = −1.0, C₄₆ = 0.0.", "A polycrystal, by Hill's mean: bulk modulus 33.3 GPa, shear modulus 14.9 GPa, Young's modulus 38.8 GPa, Poisson's ratio 0.31.", "The constants are rough, as a strained cell's atoms didn't fully settle."], "on_the_method": {"caveats": ["The constants are rough, as a strained cell's atoms didn't fully settle."]}}, "run_times": {"this_calculation": ["The learned potential PET-OMat, finite-difference Hessian to precondition DFT's relaxation, 9 runs (116 atoms): 46 s to 2.8 min each on 4 vCPUs, summing to 19 min.", "VASP, SCAN relaxation in a fixed cell for the elastic constants, 5 runs (116 atoms, 24 k-points): from 3.2 h (17 steps) to 6.7 h (26 steps) on 32 vCPUs (AMD EPYC), summing to 25 h.", "VASP, SCAN relaxation in a fixed cell for the elastic constants, unconverged, 4 runs (116 atoms, 24 k-points, 26 steps): 6.8 to 8.2 h each on 32 vCPUs (AMD EPYC), summing to 30 h.", "VASP, SCAN single point for the elastic constants, 4 runs (116 atoms, 24 k-points): 42 to 65 min each on 16 vCPUs (AMD EPYC), summing to 3.3 h.", "Together these used 1800 vCPU-hours."]}}